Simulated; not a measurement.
{"formula": "Cd2Fe(PO4)2", "space_group": "P-1", "property": "refractive index and optical absorption", "method": {"name": "r²SCAN+U by independent particles, moved to HSE06's gap, without excitons, local fields, phonons or spin–orbit coupling", "program": "dft", "known_error": "We have no test on magnets, and in our tests on 54 other crystals with direct gaps over 1.2 eV, it missed the refractive index measured below the gap by 3% on average."}, "notes": ["In a magnet one shift for all transitions is crude, and those within an ion's own shell, which colour many such crystals, are missing.", "The onsets share the error of HSE06's gap. In our tests on 44 magnetic insulators of 3d metals, HSE06 missed the measured gap, mostly an edge of absorption, by 0.7 eV on average, and was usually too wide.", "The remaining notes are on the crystal's structure and ground state.", "In our tests on oxides, the gap in r²SCAN with a U missed measured ones by 0.5 eV on average, and was about as often too wide as too narrow.", "r²SCAN+U can choose the wrong magnetic order, or give one to a crystal that really has none."], "structure": {"cell": {"a": 4.952, "b": 5.623, "c": 6.769, "alpha": 74.66, "beta": 86.59, "gamma": 68.94}, "sites": [["Cd", "2i", 0.2937, 0.2774, 0.3085], ["Fe", "1a", 0, 0, 0], ["P", "2i", 0.3676, 0.3302, 0.7834], ["O", "2i", 0.1878, 0.6147, 0.6752], ["O", "2i", 0.2328, 0.2298, 0.9867], ["O", "2i", 0.3263, 0.6787, 0.1645], ["O", "2i", 0.3901, 0.1427, 0.6475]], "relaxed_in": "r²SCAN+U (U = 2.5 eV on Fe)", "starting_structure": "a calculated one from the Open Quantum Materials Database"}, "values": {"refractive_index_at_long_wavelengths": 1.73, "electronic_permittivity": 3.01, "refractive_index_at_589_nm": 1.76, "refractive_index_at_589_nm_by_polarisation": {"at 35° from c": 1.74, "at 29° from a": 1.76, "at 51° from b": 1.77}, "birefringence_at_long_wavelengths": 0.032, "birefringence_at_589_nm": 0.033, "abbe_number": 45, "onset_of_direct_absorption_at_1_per_μm_eV": 4.67, "onset_above_band_gap_eV": 1.45, "onset_of_direct_absorption_at_10_per_μm_eV": 6.09, "direct_absorption_at_589_nm_per_μm": 0, "efficiency_of_an_ideal_solar_cell_0.5_μm_thick_by_direct_absorption_percent": 0.2}, "ground_state": {"method": "r²SCAN+U", "program": "dft", "energy_above_hull_meV_per_atom": 17, "magnetic_order": "antiferromagnetic"}, "notes_on_the_results": {"notes": ["Every transition is moved up by 0.70 eV, which makes the least direct gap 3.24 eV, as in HSE06. That is also its band gap, to within 0.02 eV.", "The transition across r²SCAN+U's least direct gap is forbidden or nearly so: its Kane energy 2|p|²/m is under 0.01 eV. The first transition at that point whose mean Kane energy is 1 eV or more lies 2.62 eV higher.", "Direct absorption that is under 1 per μm, but can still matter in a thick piece, begins at the least direct gap of 3.24 eV.", "Some polarisation reaches 1 per μm at 4.11 eV, and at 5.16 eV all of them do, a spread of 1.05 eV. The first polarisation lies at 27° from c and the last at 32° from a, 90° apart. In between, the strongest absorption falls back to 0.88 per μm, at 4.24 eV.", "Up to 10 eV, the mean ε₂, smoothed by 0.1 eV, has a peak of 2.1 at 7.6 eV."]}, "run_times": {"this_property": ["HSE06 single point with band energies (26 atoms, 36 k-points, bands at 7 k-points, spin-polarised): 2.4 min on 16 vCPUs (Intel Xeon).", "r²SCAN+U single point with independent-particle optics (26 atoms, 120 k-points, 199 bands, k·p interpolation between the k-points, spin-polarised): 4.5 min on 16 vCPUs (Intel Xeon).", "r²SCAN+U single point with independent-particle optics (26 atoms, 120 k-points, 1 k-point for the optics, 50 empty bands, spin-polarised): 2.8 min on 16 vCPUs (Intel Xeon).", "Together these used 2.6 vCPU-hours."]}}